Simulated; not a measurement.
{"material": "amorphous B₆₀Li₂₅Si₁₅ oxide", "nominal_atomic_percent": {"B": 25.81, "Li": 10.75, "O": 56.99, "Si": 6.45}, "how_its_cells_were_made": "The learned potential PET-MAD-S 1.6 cooled 6 melts of about 99 atoms (starting temperature 2400 to 3500 K) at 67 to 97 K/ps, with its pressure corrected to DFT's, to 45% of their starting temperature, and then to 300 K in a few ps. VASP, in r²SCAN+rVV10 without spin, then relaxed each glass's atoms and volume at 0 K. Springs kept the hot anions from pairing. So fast a quench leaves more disorder than a real glass has, and the composition may really crystallise or unmix.", "cell": "Number 2 of 6. One cell's values scatter about the glass's.", "atoms_in_the_cell": {"B": 26, "Li": 10, "O": 58, "Si": 7}, "structure": {"method": "A learned potential's quench, last relaxed in r²SCAN+rVV10 by our DFT code.", "cubic_cell_side_angstrom": 10.497, "positions_angstrom": {"B": [[4.87, 7.85, 9.26], [8.21, 0.91, 4.36], [7.21, 2.53, 9.03], [3.97, 5.75, 8.17], [6.55, 9.19, 10.22], [2.48, 8.77, 6.58], [0.68, 2.0, 0.82], [3.67, 4.34, 1.61], [3.0, 6.59, 5.67], [2.93, 3.42, 8.14], [10.48, 10.11, 4.59], [2.5, 0.05, 4.07], [4.89, 3.45, 3.5], [1.08, 4.96, 4.93], [8.88, 8.66, 0.71], [6.72, 1.13, 10.29], [5.13, 5.55, 4.81], [2.38, 0.37, 1.6], [2.92, 9.08, 10.42], [0.34, 8.93, 7.87], [0.77, 3.32, 6.79], [9.36, 7.81, 4.56], [3.9, 0.18, 6.11], [9.97, 6.73, 8.61], [0.83, 8.08, 0.99], [9.86, 4.15, 0.88]], "Li": [[4.57, 0.79, 8.73], [7.92, 8.74, 8.15], [4.42, 3.29, 9.88], [1.54, 6.02, 7.49], [1.38, 1.17, 8.5], [9.55, 0.1, 9.61], [9.46, 0.79, 6.97], [1.71, 3.55, 2.5], [1.97, 5.98, 10.38], [9.77, 2.5, 9.06]], "O": [[9.42, 0.45, 4.87], [0.33, 1.45, 10.18], [6.45, 8.34, 3.57], [7.72, 10.48, 7.35], [8.77, 6.03, 8.39], [5.5, 4.29, 4.38], [7.02, 0.56, 4.9], [5.99, 2.32, 9.62], [8.03, 1.56, 9.5], [2.7, 10.21, 2.75], [1.88, 3.94, 7.42], [3.68, 3.77, 2.9], [0.05, 2.39, 7.36], [6.4, 6.26, 2.11], [2.54, 4.6, 0.99], [9.79, 8.05, 8.19], [0.11, 3.15, 1.41], [3.91, 8.82, 9.53], [8.24, 1.78, 3.31], [2.04, 8.1, 0.31], [1.7, 1.56, 1.69], [3.02, 10.0, 6.91], [4.92, 4.42, 0.96], [3.9, 4.4, 8.48], [0.55, 3.84, 5.51], [8.39, 8.02, 1.8], [0.58, 6.21, 9.11], [5.99, 8.88, 6.09], [4.5, 6.53, 9.16], [0.18, 10.22, 8.02], [6.15, 6.33, 5.31], [6.17, 8.2, 9.18], [3.84, 5.93, 4.74], [1.44, 8.27, 7.33], [3.11, 2.19, 8.6], [6.09, 10.47, 9.83], [1.25, 0.13, 4.61], [10.32, 8.77, 4.37], [0.95, 5.01, 3.53], [6.02, 8.72, 1.0], [9.48, 6.62, 3.92], [6.94, 1.2, 1.17], [8.1, 9.2, 10.24], [9.36, 4.05, 10.11], [0.8, 7.22, 2.03], [2.98, 8.04, 5.55], [3.44, 6.32, 7.09], [7.06, 5.36, 10.26], [7.32, 3.76, 1.83], [7.59, 3.64, 8.31], [5.55, 2.33, 3.09], [10.26, 8.83, 0.54], [8.29, 7.99, 5.39], [2.77, 10.36, 0.39], [1.61, 6.01, 5.6], [3.61, 0.42, 4.8], [9.66, 5.3, 1.59], [5.07, 0.65, 6.69]], "Si": [[7.0, 2.24, 2.37], [8.19, 4.83, 9.25], [6.44, 4.95, 1.19], [10.46, 6.06, 2.77], [6.68, 7.83, 5.09], [6.77, 7.85, 2.09], [6.53, 10.42, 6.33]]}}, "density": {"method": "The volume that VASP's r²SCAN+rVV10 gave after the learned potential's quench.", "known_error": "It was 4% from the measured density (root mean square) in 45 oxide glasses and dense films.", "g_per_cm3": 2.12}, "thermal_conductivity": {"method": "Calculated by the harmonic theory of Allen and Feldman, in r²SCAN+rVV10 without spin, by our plane-wave PAW DFT code. That relaxed the cell's atoms again at its volume, to 0.003 eV/Å, and found its force constants by perturbation theory, at 500 eV and Γ. They were interpolated to 4×4×4 wavevectors, with the long-ranged forces of the Born charges. A mode's diffusivity sums its couplings to the others by the heat flux, and we gave that sum's delta function a Gaussian's standard deviation of 1.8 meV, which is four spacings of the lower half of the modes. The modes have Bose–Einstein statistics, and the structure is frozen at every temperature. Anharmonicity, the long free paths of sound waves, any electrons' heat and a film's interfaces are left out.", "known_error": "It usually reads low, and it failed its check on films. For about 55 bulk oxide glasses at room temperature, it gave a median 0.8 of the measured value, and 0.65 to 1.1 for eight in ten. About a quarter of those were measured as diffusivities, which we multiplied by our own heat capacities. For 19 oxide and nitride films the median was 0.8 too, but that range was 0.5 to 1.6, and it predicted the changes between one laboratory's films no better than assuming none. In–Zn and In–Ga–Zn oxides read 0.45 to 0.75, and no oxide of Hf or Zr could be checked. Other temperatures are nearly unchecked, and the cold values can be much lower still, as Si₃N₄'s was at 100 K.", "cautions": ["Some of these results are doubtful; see the notes after them."], "at_300_k_w_per_m_k": 0.778, "along_x_y_and_z_at_300_k_w_per_m_k": [0.842, 0.848, 0.643], "by_temperature_w_per_m_k": {"100 K": 0.364, "150 K": 0.51, "200 K": 0.623, "250 K": 0.709, "300 K": 0.778, "400 K": 0.878, "500 K": 0.947, "600 K": 0.995}, "notes_on_the_results": {"cautions": ["In this cell, some interpolated modes away from Γ are imaginary, and are left out."]}}, "dielectric_response": {"method": "Perturbation theory in r²SCAN+rVV10 by our DFT code, on a shifted 2×2×2 mesh, with the ions' part from the harmonic modes at Γ. One soft mode can dominate that part in a cell.", "known_error": "These weren't themselves checked against measurements. In 356 oxide cells both constants were a median 2% above those of a method in VASP, whose static constant erred by about 25% against measured oxides. That one was 1.6 to 1.8 times too high for five of nine films with much La or Zr, and only 0.4 to 0.6 of the four highest measured constants, those of Nb₂O₅, SrTa₂O₆, LaLuO₃ and a bismuth borate.", "electronic_dielectric_constant": 2.29, "static_dielectric_constant": 4.67, "mean_born_charges_e": {"B": 2.21, "Li": 1.07, "O": -1.56, "Si": 3.19}}, "run_times": ["r²SCAN+rVV10 relaxation, perturbation theory with a field and Allen–Feldman sums in our DFT code (101 atoms): 362 s on 16 vCPUs (AMD EPYC)."]}